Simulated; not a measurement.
{"formula": "Rb3Dy2TmTe6", "space_group": "C2/m", "property": "relaxed structure and formation energy", "method": {"name": "r²SCAN+rVV10", "program": "our DFT code"}, "notes": ["A learned potential took the relaxation's first steps, and DFT finished it. No distortion of lower symmetry was looked for, except any that an order of spins or orbitals brings, so the crystal may be unstable against one.", "The hull is built from a list of measured and predicted phases of these elements, in the same method. Most of those were relaxed by a learned potential and then loosely by DFT, which in a few left the potential's cell as it was.", "A label such as Rb1 counts that element's sites, in the structure's order.", "The formation energy is relative to bcc Rb, hcp Dy (taken without spin, though weak 5d moments would lower that metal by about 20 meV per atom in r²SCAN with 4f frozen), hcp Tm (taken without spin, though weak 5d moments would lower that metal by about 25 meV per atom in r²SCAN with 4f frozen) and trigonal Te.", "Our list of phases has no other structure of this formula, so none was compared.", "Dy and Tm are calculated as trivalent, with their 4f electrons held in the core, so those moments and levels are left out. Their PAW files are pslibrary's, regenerated with an added f projector that was set by agreement with VASP.", "Holding 4f in the core leaves false steps in formation energy from one lanthanide to the next. The energy above the hull mostly cancels these steps. A frozen 4f shell overstates the lanthanides' contraction. In our r²SCAN tests against measured cells, insulators' volumes were typically 2% too large with Pr or Nd and 1 to 2% too small with Dy to Tm, against 0.5% too large with Y, La or Lu. Tm's empty 4f level may really lie below the conduction band, and narrow the gap.", "The gap in r²SCAN+rVV10 is typically 20 to 30% too narrow, by our tests."], "values": {"formation_energy_eV_per_atom": -1.64, "energy_above_hull_meV_per_atom": 0, "band_gap_eV": 1.59, "gap_is_direct": false, "least_direct_gap_eV": 2.23, "density_g_per_cm3": 5.78, "volume_Å3_per_atom": 36.31, "magnetic_order_without_4f_moments": "none", "dimensions_of_bonding": 3, "is_polar": false, "nearest_neighbours_Å": {"Tm–Te": 3.06, "Dy–Te": 3.09, "Rb–Te": 3.6}, "neighbours": {"Rb1": "6 Te (4 at 3.60 and 2 at 3.62 Å) [RbTe₆ octahedron, angles 76 to 104°]", "Rb2": "6 Te (4 at 3.60 and 2 at 3.61 Å) [RbTe₆ octahedron, angles 76 to 104°]", "Dy": "6 Te at 3.09 Å [DyTe₆ octahedron, angles 87 to 93°]", "Tm": "6 Te at 3.06 Å [TmTe₆ octahedron]", "Te1": "1 Tm at 3.06 Å, 2 Dy at 3.09 Å and 3 Rb (2 at 3.60 and 1 at 3.62 Å)", "Te2": "1 Tm at 3.06 Å, 2 Dy at 3.09 Å and 3 Rb (2 at 3.60 and 1 at 3.61 Å)"}, "lowest_mixture_of_other_formulas": [{"formula": "RbDyTe2", "space_group": "R-3m", "share_of_atoms": 0.667, "formation_energy_eV_per_atom": -1.65, "structure_is_by_analogy": true}, {"formula": "RbTmTe2", "space_group": "P6_3/mmc", "share_of_atoms": 0.333, "formation_energy_eV_per_atom": -1.619, "structure_is_by_analogy": true}], "energy_above_that_mixture_meV_per_atom": -1}, "structure": {"cell": {"a": 7.725, "b": 13.38, "c": 8.815, "beta": 106.98}, "sites": [["Rb", "2a", 0, 0, 0], ["Rb", "4g", 0, 0.3323, 0], ["Dy", "4h", 0, 0.1665, 0.5], ["Tm", "2d", 0, 0.5, 0.5], ["Te", "4i", 0.2366, 0, 0.701], ["Te", "8j", 0.232, 0.3348, 0.7005]], "relaxed_in": "r²SCAN+rVV10", "before_relaxation": {"source": "a calculated one from the Alexandria database", "space_group": "C2/m", "cell": {"a": 7.814, "b": 13.534, "c": 8.937, "beta": 106.94}, "sites": [["Rb", "2a", 0, 0, 0], ["Rb", "4g", 0, 0.3325, 0], ["Dy", "4h", 0, 0.1665, 0.5], ["Tm", "2d", 0, 0.5, 0.5], ["Te", "4i", 0.2357, 0, 0.6986], ["Te", "8j", 0.2314, 0.3347, 0.6983]]}}, "notes_on_the_results": {"notes": ["Through its 6 Te, Dy shares edges with 3 Dy and 3 Tm. Through its 6 Te, Tm shares edges with 6 Dy. That count leaves out Rb.", "No moments survive from a start with parallel spins.", "The band gap is indirect, from Γ to the zone-boundary point k = (0, 1, 0). The least direct gap lies at a point near k = (0, 0.85, 0). The calculation leaves out spin–orbit coupling, which may narrow its gap. In our tests on 257 tellurides, it took 0.2 eV off the gap in the median, and up to 0.6. Here k is in the reciprocal axes of the conventional cell.", "A further run with spin–orbit coupling gave no result, since in it the electrons did not reach self-consistency."], "on_the_method": {"known_error": "On compounds with a large volume per atom in our tests, it missed measured formation enthalpies by 0.06 eV per atom and volumes by 1.7% on average. Its competing phases and elements may have used any of our builds. Put on one zero, their energies agreed within 0.13 meV per atom in nine of ten, but about one magnetic run in fifty ended in another state."}}, "run_times": {"relaxation_and_ground_state": ["The learned potential PET-OMat, first guess at the structure, which DFT may not use (12 atoms): 6 s on 4 vCPUs (Intel Xeon).", "Our DFT code, r²SCAN+rVV10 single point (12 atoms, 3×3×3 k-mesh, spin-polarised): 57 s on 4 vCPUs (Intel Xeon).", "Our DFT code, r²SCAN+rVV10 relaxation, 2 runs (12 atoms): 10 s (3×3×3 k-mesh, 5 steps) and 16 s (100 k-points, 2 steps) on 16 vCPUs (Intel Xeon).", "Our DFT code, r²SCAN+rVV10 single point with band energies, 3 runs (12 atoms, 3×3×3 k-mesh): from 14 s (bands at 45 k-points) to 19 s (bands at 52 k-points) on 16 vCPUs (Intel Xeon), summing to 49 s."]}}